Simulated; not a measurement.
{"material": "amorphous SiO₂/largely crystalline HfO₂ with an oxide layer of 75% Be and 25% Ti", "family": "dipole layers between amorphous silica and largely crystalline hafnia", "design": {"dopant": "Ti", "codopant": "Be", "share": 75}, "added_cations_1e14_per_cm2": {"Be": 5.44, "Ti": 1.81}, "method": "Learned potentials made this structure. NEP89 quenched the two films, and PET-MAD relaxed them, and then, with every mass set to 25 u, melted the middle of the stack at 5000 K, held it at 3200 K for 4.5 ps, cooled it to 1400 K in 9 ps and then to 100 K, and relaxed it. r²SCAN at 500 eV (PAW, Γ point, dipole correction) then relaxed it for up to 12 steps, towards 0.12 eV/Å. Atoms tagged 0 stayed where the potentials put them, and those tagged 2 moved as one body. The undoped stacks' and crystalline oxides' values were calculated beforehand in the DFT code, with the same PAW files. A threshold shift is the vacuum step of a blank, which is the same stack with a layer of HfO₂, less this stack's.", "check_against_measurements": "This method missed its check: for six elements, differences between mean shifts were 0.32 V off, where 0.25 was allowed and predicting no change gives 0.44. That supports a large change's direction, and not its size. The other quantities are unchecked. No measured shift was compared for Be. Measured with Ti alone, in other stacks: about +0.25 V for 1 nm of its oxide (Maeng et al., Applied Physics Letters 96, 082905, 2010).", "limits": "There is no silicon channel, gate metal or fixed charge, and the layer was put at the interface by hand. The potentials have no explicit long-range electrostatics. PET-MAD's energies favour large dipoles more than r²SCAN's do, so it probably exaggerates differences between layers. The slab's free faces can set its gap. The melt's height is fixed by an assumed volume for each oxide, which the added thickness mostly repeats.", "note": "This is one small glass. Its step scatters from glass to glass by 0.6 to 1.2 V, depending on the layer, so only the mean of many is a prediction. A state's shares are as the DFT code divides it among the atoms, and another division would give other shares.", "zero_of_the_shifts": "The blank only adds HfO₂ to HfO₂, which should shift nothing, yet its vacuum step lies 0.26 ± 0.05 V from that of the stack with no layer, for an unknown cause. So the zero of these shifts is unsure by about that much, and those from the blank were mostly more negative than the measured ones.", "threshold_shift_of_all_cells_V": {"mean": 0.125, "standard_error": 0.074, "cells": 128, "mean_from_the_stack_with_no_layer": 0.389}, "r2SCAN": {"vacuum_step_hafnia_less_silica_eV": -1.638, "slab_gap_eV": 2.269, "highest_filled_state_shares": {"Si": 0.0, "O": 0.93, "Hf": 0.07, "Be": 0.0, "Ti": 0.0}, "lowest_empty_state_shares": {"Si": 0.01, "O": 0.19, "Hf": 0.01, "Be": 0.01, "Ti": 0.79}, "threshold_shift_V": 0.129, "largest_force_left_eV_per_angstrom": 0.113, "dopants": {"Be": {"effective_coordination_number": 2.94, "oxygen_bond_angstrom": 1.561, "share_of_its_oxygens_on_Si": 0.47, "share_of_its_oxygens_on_Hf": 0.47}, "Ti": {"effective_coordination_number": 5.15, "oxygen_bond_angstrom": 1.923, "share_of_its_oxygens_on_Si": 0.4, "share_of_its_oxygens_on_Hf": 0.5}}, "Si_O_Si_bridges": 39, "oxygens_on_one_Si": 18, "O_O_bonds": 0}, "structure_from_the_learned_potentials": {"cell_angstrom": [10.5, 10.5, 28.0], "elements": "Si O O O O O O Si O Si O O Si O Si Si O O O O O O O Si O Si Si Si O Si O O Si O Si O O O Si Si O O O O O O Si Si O O O O O O Si Si O O O O O Si Si O O O O Si O Si O Si O Hf Hf O Hf Hf Hf O O Hf Hf O O Hf Hf O Hf O O O O O O O Hf O Hf Hf O O O Hf O O O O O O Hf O O Hf O O O Hf O O O Hf O O O Hf O Hf O O O O O O O Hf Hf O Hf Hf O O O O O Be Be Ti O Be Be O O Be Ti O O O O O Be O", "tags": "000101010101000101100110101010011100000101101001111000110010110010111110122221212221221211212122211112212211221111111222222112211121212112212111111111111111111111", "positions_angstrom": [[4.192, 7.309, 6.316], [10.113, 2.678, 6.992], [5.676, 0.878, 5.194], [4.168, 4.873, 12.158], [7.445, 2.252, 6.7], [6.796, 4.884, 12.444], [2.158, 2.069, 6.471], [7.629, 7.57, 13.896], [2.629, 6.923, 6.089], [2.851, 1.315, 15.517], [1.363, 6.406, 8.417], [1.899, 7.998, 10.788], [7.486, 5.762, 8.651], [6.693, 7.176, 8.537], [5.198, 10.013, 6.013], [8.486, 0.302, 9.866], [8.448, 8.192, 6.45], [7.74, 5.06, 10.067], [9.341, 5.148, 12.153], [10.499, 6.681, 6.049], [5.989, 3.708, 5.326], [3.575, 3.314, 10.212], [10.202, 6.838, 10.443], [3.377, 1.341, 7.266], [7.644, 8.902, 14.869], [1.363, 6.176, 6.789], [1.641, 8.315, 12.362], [5.959, 2.256, 6.076], [6.039, 7.086, 13.935], [1.162, 3.162, 7.152], [6.44, 9.789, 7.034], [10.241, 0.329, 14.683], [1.275, 6.67, 10.0], [9.714, 0.103, 10.835], [8.837, 1.728, 7.297], [5.156, 6.067, 5.957], [8.263, 9.516, 8.853], [6.666, 4.734, 7.696], [5.213, 7.354, 9.154], [9.535, 0.511, 16.081], [4.788, 8.552, 5.41], [8.108, 2.804, 11.552], [4.6, 5.92, 9.782], [4.737, 2.256, 7.176], [7.043, 0.477, 10.878], [1.644, 3.34, 8.708], [6.424, 5.077, 6.102], [6.979, 1.723, 12.067], [2.937, 8.105, 13.333], [5.59, 2.599, 12.244], [4.46, 1.481, 15.57], [8.926, 6.031, 7.967], [8.643, 1.626, 8.904], [3.774, 10.405, 6.682], [5.419, 4.128, 12.841], [8.023, 4.426, 11.522], [4.245, 7.67, 7.914], [7.83, 5.786, 5.602], [5.354, 8.512, 10.267], [1.404, 4.589, 6.466], [10.166, 1.801, 16.949], [9.631, 6.736, 11.954], [8.938, 6.659, 6.457], [8.978, 0.225, 6.685], [1.116, 9.856, 12.548], [2.813, 1.052, 8.764], [2.1, 5.456, 10.679], [2.352, 2.294, 9.755], [1.511, 1.615, 10.921], [3.631, 4.89, 10.627], [8.325, 7.648, 12.383], [8.029, 9.513, 7.242], [5.737, 9.478, 12.789], [9.579, 1.451, 22.379], [4.331, 9.284, 21.278], [0.832, 7.845, 22.803], [6.08, 1.449, 22.38], [0.953, 3.373, 16.542], [9.579, 6.7, 22.378], [4.384, 9.433, 19.135], [2.581, 8.168, 20.986], [7.829, 9.287, 21.281], [2.58, 6.697, 22.375], [4.292, 4.267, 19.125], [0.827, 5.405, 22.745], [0.83, 4.034, 21.277], [9.54, 5.653, 18.66], [7.825, 5.407, 22.752], [2.822, 0.167, 18.717], [1.073, 9.688, 19.053], [7.831, 2.599, 22.805], [9.567, 9.634, 17.0], [6.08, 2.92, 20.99], [6.339, 9.935, 16.981], [7.831, 7.849, 22.806], [4.329, 7.846, 22.804], [7.829, 4.037, 21.279], [0.715, 6.921, 19.13], [7.754, 8.428, 17.388], [6.351, 0.532, 18.73], [7.547, 9.358, 19.12], [2.58, 2.917, 20.984], [4.328, 2.596, 22.804], [6.355, 0.032, 14.941], [7.825, 0.158, 22.754], [9.568, 0.198, 20.794], [0.408, 7.234, 12.933], [3.662, 6.53, 15.451], [0.832, 2.596, 22.803], [2.576, 0.193, 20.793], [2.436, 5.572, 18.721], [7.808, 6.81, 18.793], [4.184, 6.818, 18.597], [4.442, 2.958, 17.488], [2.853, 8.944, 17.258], [2.804, 4.284, 16.971], [0.854, 4.244, 18.954], [0.831, 9.284, 21.277], [9.579, 8.172, 20.99], [6.075, 0.197, 20.794], [0.827, 0.155, 22.747], [4.33, 4.035, 21.277], [2.577, 5.443, 20.792], [8.068, 1.494, 18.991], [5.573, 4.705, 16.953], [6.08, 6.697, 22.379], [6.074, 5.446, 20.792], [6.028, 5.79, 18.613], [1.012, 8.224, 15.395], [1.69, 6.476, 17.012], [4.33, 0.154, 22.749], [8.025, 1.117, 15.976], [6.081, 8.17, 20.99], [4.409, 1.489, 18.887], [9.568, 5.447, 20.793], [8.241, 2.72, 17.564], [0.753, 8.324, 17.62], [9.58, 2.922, 20.99], [2.58, 1.448, 22.377], [10.442, 6.531, 15.253], [4.33, 5.404, 22.748], [6.29, 2.288, 17.41], [7.83, 4.287, 18.962], [9.585, 7.118, 17.056], [5.289, 4.382, 14.437], [5.946, 9.477, 11.269], [2.458, 5.562, 15.946], [5.39, 5.926, 15.479], [1.128, 4.956, 15.147], [5.072, 8.381, 13.577], [0.985, 10.36, 14.055], [8.576, 6.46, 14.609], [1.849, 2.444, 14.972], [3.974, 8.269, 18.217], [3.013, 8.498, 15.219], [7.211, 1.112, 13.516], [2.479, 1.558, 17.181], [2.367, 10.391, 14.889], [9.624, 4.367, 16.962], [6.279, 7.056, 16.802], [0.605, 0.46, 11.314], [4.693, 9.078, 15.013]]}, "structure_after_r2SCAN": {"cell_angstrom": [10.5, 10.5, 28.0], "elements": "Si O O O O O O Si O Si O O Si O Si Si O O O O O O O Si O Si Si Si O Si O O Si O Si O O O Si Si O O O O O O Si Si O O O O O O Si Si O O O O O Si Si O O O O Si O Si O Si O Hf Hf O Hf Hf Hf O O Hf Hf O O Hf Hf O Hf O O O O O O O Hf O Hf Hf O O O Hf O O O O O O Hf O O Hf O O O Hf O O O Hf O O O Hf O Hf O O O O O O O Hf Hf O Hf Hf O O O O O Be Be Ti O Be Be O O Be Ti O O O O O Be O", "tags": "000101010101000101100110101010011100000101101001111000110010110010111110122221212221221211212122211112212211221111111222222112211121212112212111111111111111111111", "positions_angstrom": [[4.192, 7.309, 6.316], [10.113, 2.678, 6.992], [5.676, 0.878, 5.194], [4.286, 4.837, 12.104], [7.445, 2.252, 6.7], [6.932, 4.778, 12.458], [2.158, 2.069, 6.471], [7.841, 7.479, 13.803], [2.629, 6.923, 6.089], [3.098, 1.199, 15.31], [1.363, 6.406, 8.417], [2.024, 7.967, 10.661], [7.486, 5.762, 8.651], [6.693, 7.176, 8.537], [5.198, 10.013, 6.013], [8.545, 0.289, 9.84], [8.448, 8.192, 6.45], [7.754, 5.07, 10.065], [9.471, 5.087, 12.066], [10.499, 6.681, 6.049], [5.989, 3.708, 5.326], [3.616, 3.299, 10.171], [10.281, 6.83, 10.38], [3.377, 1.341, 7.266], [7.868, 8.8, 14.765], [1.363, 6.176, 6.789], [1.789, 8.264, 12.231], [5.959, 2.256, 6.076], [6.251, 7.003, 13.798], [1.162, 3.162, 7.152], [6.44, 9.789, 7.034], [10.463, 0.241, 14.475], [1.349, 6.632, 9.975], [9.791, 0.076, 10.782], [8.837, 1.728, 7.297], [5.156, 6.067, 5.957], [8.263, 9.516, 8.853], [6.666, 4.734, 7.696], [5.213, 7.354, 9.154], [9.786, 0.402, 15.884], [4.788, 8.552, 5.41], [8.216, 2.766, 11.446], [4.618, 5.913, 9.757], [4.737, 2.256, 7.176], [7.118, 0.444, 10.826], [1.644, 3.34, 8.708], [6.424, 5.077, 6.102], [7.086, 1.705, 11.978], [3.1, 8.024, 13.157], [5.675, 2.539, 12.115], [4.716, 1.33, 15.352], [8.926, 6.031, 7.967], [8.643, 1.626, 8.904], [3.774, 10.405, 6.682], [5.518, 4.043, 12.76], [8.129, 4.383, 11.468], [4.245, 7.67, 7.914], [7.83, 5.786, 5.602], [5.381, 8.512, 10.268], [1.404, 4.589, 6.466], [10.428, 1.71, 16.714], [9.757, 6.677, 11.882], [8.938, 6.659, 6.457], [8.978, 0.225, 6.685], [1.288, 9.805, 12.392], [2.813, 1.052, 8.764], [2.146, 5.421, 10.69], [2.37, 2.3, 9.748], [1.541, 1.635, 10.928], [3.68, 4.867, 10.602], [8.467, 7.599, 12.28], [8.029, 9.513, 7.242], [5.976, 9.454, 12.737], [9.883, 1.286, 22.119], [4.636, 9.12, 21.018], [1.137, 7.681, 22.542], [6.384, 1.285, 22.119], [1.226, 3.277, 16.327], [9.883, 6.536, 22.118], [4.673, 9.289, 18.887], [2.885, 8.003, 20.725], [8.133, 9.123, 21.021], [2.885, 6.532, 22.115], [4.581, 4.123, 18.878], [1.131, 5.24, 22.484], [1.134, 3.869, 21.016], [9.819, 5.536, 18.415], [8.129, 5.242, 22.491], [3.109, 0.028, 18.475], [1.359, 9.558, 18.825], [8.135, 2.435, 22.545], [9.85, 9.53, 16.795], [6.385, 2.755, 20.73], [6.563, 9.818, 16.789], [8.136, 7.684, 22.545], [4.634, 7.681, 22.544], [8.133, 3.872, 21.019], [1.018, 6.774, 18.908], [8.024, 8.322, 17.146], [6.639, 0.423, 18.499], [7.848, 9.244, 18.871], [2.884, 2.753, 20.724], [4.632, 2.432, 22.543], [6.538, -0.041, 14.78], [8.13, -0.007, 22.494], [9.872, 0.033, 20.534], [0.566, 7.17, 12.823], [3.882, 6.44, 15.259], [1.137, 2.431, 22.543], [2.88, 0.028, 20.533], [2.732, 5.431, 18.461], [8.091, 6.686, 18.555], [4.452, 6.686, 18.351], [4.736, 2.838, 17.235], [3.111, 8.792, 17.046], [3.118, 4.173, 16.698], [1.167, 4.071, 18.656], [1.135, 9.119, 21.017], [9.883, 8.007, 20.73], [6.38, 0.032, 20.533], [1.131, -0.01, 22.486], [4.634, 3.87, 21.016], [2.881, 5.278, 20.532], [8.353, 1.393, 18.756], [5.895, 4.597, 16.756], [6.385, 6.533, 22.118], [6.378, 5.282, 20.532], [6.318, 5.678, 18.4], [1.249, 8.093, 15.221], [1.889, 6.293, 16.762], [4.635, -0.01, 22.489], [8.272, 0.971, 15.803], [6.385, 8.006, 20.73], [4.689, 1.354, 18.622], [9.872, 5.282, 20.532], [8.514, 2.606, 17.323], [1.017, 8.195, 17.411], [9.884, 2.757, 20.73], [2.884, 1.283, 22.116], [10.702, 6.374, 15.076], [4.634, 5.239, 22.488], [6.572, 2.173, 17.16], [8.134, 4.165, 18.73], [9.843, 7.023, 16.859], [5.371, 4.232, 14.357], [6.075, 9.477, 11.205], [2.704, 5.419, 15.689], [5.606, 5.829, 15.32], [1.404, 4.822, 14.88], [5.332, 8.307, 13.471], [1.227, 10.318, 13.88], [8.797, 6.358, 14.475], [2.119, 2.332, 14.752], [4.275, 8.139, 17.953], [3.217, 8.371, 15.03], [7.368, 1.143, 13.428], [2.731, 1.438, 16.962], [2.588, 10.276, 14.71], [9.9, 4.297, 16.692], [6.506, 6.964, 16.604], [0.679, 0.432, 11.261], [4.902, 8.957, 14.873]]}, "run_times": ["melt and quench of 2 cells with the learned potential PET-MAD, 64 runs (162 atoms): 3,351 to 7,059 s each on 4 vCPUs (AMD EPYC).", "r²SCAN relaxation, 128 runs (162 atoms): 124 to 1,234 s each on 16 vCPUs (AMD EPYC, Intel Xeon).", "HSE06 single point, 4 runs (162 atoms): 381 to 1,154 s each on 16 vCPUs (AMD EPYC, Intel Xeon)."]}